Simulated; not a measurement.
{"formula": "LiBeSb", "space_group": "P6_3mc", "property": "effective masses", "method": {"name": "r²SCAN without spin–orbit coupling or phonons, as the bare bands' conductivity masses, averaged over each edge's carriers at 300 K", "program": "The DFT code and BoltzTraP2 26.3.1", "known_error": "In our tests against HSE06 with spin–orbit coupling, r²SCAN's mean masses were 8% off for the electrons of 12 semiconductors and 13% off for the holes of nine, which were mostly too light."}, "notes": ["A carrier's mass is the harmonic mean over directions.", "The distance to the next band is the least at one k-point, among the states within 0.1 eV of the edge.", "Spin–orbit coupling on its heavy atoms can change the masses markedly.", "The remaining notes are on the crystal's structure and ground state.", "A real form can lie above another if it is made at high pressure or temperature. DFT can also misrank two forms, as r²SCAN puts rutile above anatase, and hcp Co above bcc.", "With spin–orbit coupling a gap in r²SCAN is usually too narrow, so it needn't be nearer the real one than the gap without."], "caution": "The crystal's structure or ground state is in some doubt; see the notes after the results.", "values": {"electron_mass_mₑ": 0.36, "electron_masses_by_direction_mₑ": {"in the ab plane": 0.26, "along c": 1.4}, "electron_density_of_states_mass_mₑ": 1.4, "effective_density_of_conduction_states_at_300_K_per_cm3": 4.2e+19, "conduction_bottom_at": "M", "distance_to_the_next_conduction_band_eV": 0.62, "hole_mass_mₑ": 0.24, "hole_masses_by_direction_mₑ": {"in the ab plane": 0.58, "along c": 0.11}, "hole_density_of_states_mass_mₑ": 0.35, "effective_density_of_valence_states_at_300_K_per_cm3": 5.1e+18, "valence_top_at": "Γ", "distance_to_the_next_valence_band_eV": 0.05}, "structure": {"cell": {"a": 4.162, "c": 6.768}, "sites": [["Li", "2a", 0, 0, 0], ["Be", "2b", "1/3", "2/3", 0.1484], ["Sb", "2b", "1/3", "2/3", 0.7649]], "relaxed_in": "r²SCAN", "starting_structure": "a measured one from the Crystallography Open Database"}, "ground_state": {"method": "r²SCAN", "program": "dft", "energy_above_hull_meV_per_atom": 15, "magnetic_order": "none"}, "notes_on_the_results": {"notes": ["The remaining notes are on the crystal's structure and ground state.", "The crystal lies 15 meV per atom above another structure of this formula, one from the Materials Project in space group F-43m.", "Without spin–orbit coupling, a narrow gap in r²SCAN of a compound of Sb, Te, Hg or Tl can be too wide as well as too narrow."]}, "run_times": {"this_property": ["r²SCAN single point with band energies, 6 runs (6 atoms, 144 k-points): from 7 s (bands at 56 k-points) to 15 s (bands at 320 k-points) on 4 vCPUs (AMD EPYC), summing to 77 s.", "BoltzTraP2, band interpolation and Boltzmann transport (6 atoms, 5 bands, 729 irreducible k-points): 54 s on 4 vCPUs (AMD EPYC).", "Together these used 8.7 vCPU-minutes."]}}